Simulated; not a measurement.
{"capacitor": "A film of polar (Pca2₁) HfO₂ (001), 8 cation planes thick, at the polar bulk's lattice, between Mo(110) electrodes, with 1/2 H added for each outermost cation at the top face", "model": "It's a periodic stack at 0 K, which starts as one domain with abrupt, coherent interfaces, though the search may move their outermost anions. One slab of the electrode joins the film's top to the next image's bottom, which shorts the capacitor. The cell's area is 78.5 Å², each plane has 6 of the film's cations, and the electrodes are strained onto it. Unless a change is named, the film starts stoichiometric, with each face ending in half of a plane of O, one for each outermost cation. Polarisation is counted from the cubic fluorite's, with every O kept between its two planes of cations.", "method": "Plane-wave PAW DFT in VASP 6.6.1 at 520 eV, with 2 irreducible k-points, Gaussian smearing of 0.15 eV and no spin. For each face the learned potential PET-MAD proposed structures, from a basin-hopping search of the registry and the outermost atoms' places, at one orientation of the electrode. Where it found several low ones, they were ranked by three DFT steps each, in a film of 6 cation planes whose middle was held as in the bulk. The whole stack's atoms and its third cell vector were then relaxed in r²SCAN+rVV10, with PET-MAD proposing the steps. Every other method is a single point on that structure. A barrier is the distance from the Fermi level to the film's band edge, extrapolated to its outermost cations along the straight line of the electrostatic potential at its middle's atoms, whose slope is the field. In a polar (001) fluorite that line is fitted with a tail from each face, which falls to 31% a plane, so its field is the one that the middle would have without the faces' distortions. r²SCAN+rVV10's edges are those of a crystal that repeats the film's middle, on a Γ-centred mesh and without spin–orbit coupling. Each other method's edges are those, moved by its difference from r²SCAN+rVV10 in the bulk. r²SCAN+rVV10, PBEsol, LDA and RPBE, whose gaps are too small, are each self-consistent in the whole stack, as is TASK, whose gap is wider. The values with HSE06's edges keep r²SCAN+rVV10's potential and Fermi level in the stack. The polarisation is the Berry phase of the crystal that repeats the middle, and the displacement field adds the electrons' response to the film's field, by PBEsol's optical permittivity. A layer's offset is null where it lacks a fifth or more of the bulk's anions. A contact is a pair within 1.2 times the sum of its covalent radii, and isn't a bond where anions lie between two metals.", "known_errors": "These ideal interfaces miss our marks against measured ones, which are rough, oxidised and full of defects. Our 52 barriers with HSE06's edges are a mean of 0.6 eV (28%) off, counting three that we couldn't calculate as wholly wrong, and their changes between electrodes 0.47 eV (94%), with 71% of signs right. In GaN the Fermi level always came out too near the valence band, by up to 1.2 eV. In our own tests, HSE06 in the whole stack differed from its edges alone by a mean of 0.15 eV, and by up to 0.7 (25%). An electrode twice as thick moved two stacks' barriers by up to 0.07 eV (3%), and Quantum ESPRESSO matched VASP's PBEsol barriers to a mean of 0.01 eV (under 1%). The barriers' changes on switching also miss our mark. Eight are a mean of 0.7 eV (130%) from measured ones, which is worse than guessing no change. SrRuO₃'s screening length on BaTiO₃ is 2.1 and 3.4 times two measured ones. An electrode twice as thick moved two stacks' changes by 0.05 eV (14 and 10%). The four built-in voltages that we checked against measurements were a mean of 1.3 V (about 190%) off, and two had the wrong sign. These energies have no measured values to be checked against. Faces of nearly the same energy can have very different barriers, and the search can miss a lower one. Between HfO₂, Hf₀.₅Zr₀.₅O₂ and ZrO₂ on one electrode, beyond the usual shift between those films, 30% of the barriers differed by over 0.25 eV (14% of their mean), and the worst by 2.5 eV, which can reverse the change on switching. So such a difference may come from the face that was found, and not from the film or electrode.", "numerical_checks": {"polarised_upwards": "The relaxation took 7 DFT points, and left a largest force of 0.038 eV/Å. With the faces' tails fitted, r²SCAN+rVV10's voltage across the film, as the top's barrier less the bottom's, is 0.32 V, where a plain line gives 0.13. A single point with spin ended with no moment over 0.05 µB. A finer k-mesh moves PBEsol's barriers by up to 0.005 eV (0.1% of its gap), and the voltage across the film from 0.317 to 0.316 V (by 0%).", "polarised_downwards": "The relaxation took 5 DFT points, and left a largest force of 0.021 eV/Å. With the faces' tails fitted, r²SCAN+rVV10's voltage across the film, as the top's barrier less the bottom's, is -0.55 V, where a plain line gives -0.36. A single point with spin ended with no moment over 0.05 µB. A finer k-mesh moves PBEsol's barriers by up to 0.018 eV (0.4% of its gap), and the voltage across the film from -0.532 to -0.547 V (by 3%)."}, "the_film's_bulk": {"lattice": "stress-free", "atoms_in_its_cell": 12, "that_cell's_r²SCAN+rVV10_edges_A": [5.221, 5.012, 5.035], "angles_deg": [90.0, 90.0, 90.0], "gaps_eV": {"r²SCAN+rVV10": 4.95, "PBEsol": 4.36, "LDA": 4.28, "RPBE": 4.54, "TASK": 5.82, "HSE06": 6.12}, "the_polar_phase's_r²SCAN+rVV10_polarisation_across_the_film_uC_per_cm2": 54.8, "its_PBEsol_optical_permittivity": 5.0}, "the_electrodes": {"crystal": "bcc Mo", "face": "Mo(110)", "r²SCAN+rVV10_bulk_a_b_c_A": [3.14, 3.14, 3.14], "principal_strains_to_fit_the_film_percent": [2.1, 0.3], "atomic_planes": 5, "atoms_in_its_first_plane": {"Mo": 11}}, "on_switching": {"about": "Each polarity has its own lowest interfaces, so these include any change in their bonding or registry, which a real electrode may not follow. The effective screening length is ε₀ times the barrier's change over the displacement field's, and is negative where that bonding outweighs the imperfect screening.", "the_bottom_electrode": {"electron_barrier_with_the_polarisation_pointing_away_less_towards_it_eV": {"r²SCAN+rVV10": -0.44, "PBEsol": -0.42, "LDA": -0.43, "RPBE": -0.41, "TASK": -0.46, "the_methods_agree_in_sign": "yes", "PBEsol_on_a_finer_k-mesh": -0.45}, "r²SCAN+rVV10_effective_screening_length_A": -0.033}, "the_top_electrode": {"electron_barrier_with_the_polarisation_pointing_away_less_towards_it_eV": {"r²SCAN+rVV10": -0.43, "PBEsol": -0.42, "LDA": -0.42, "RPBE": -0.43, "TASK": -0.46, "the_methods_agree_in_sign": "yes", "PBEsol_on_a_finer_k-mesh": -0.42}, "r²SCAN+rVV10_effective_screening_length_A": -0.032}, "built-in_voltage_as_the_top's_electron_barrier_less_the_bottom's_interpolated_to_no_displacement_field_V": {"r²SCAN+rVV10": -0.11, "PBEsol": -0.1, "LDA": -0.1, "RPBE": -0.1, "TASK": -0.11, "the_methods_agree_in_sign": "yes"}, "mean_of_the_two_electron_barriers_upwards_less_downwards_eV": {"r²SCAN+rVV10": 0.0, "PBEsol": 0.0, "LDA": 0.0, "RPBE": 0.01, "TASK": 0.0, "the_methods_agree_in_sign": "too close to tell"}, "energy_polarised_upwards_less_downwards_J_per_m2": {"r²SCAN+rVV10": -0.14, "PBEsol": -0.15, "LDA": -0.17, "RPBE": -0.09, "the_methods_agree_in_sign": "yes", "PBEsol_on_a_finer_k-mesh": -0.17}, "r²SCAN+rVV10_voltage_on_the_top_electrode_that_would_make_both_equally_stable_to_first_order_V": 0.11}, "what_the_change_does": {"about": "These are against the same capacitor with no change. The changed face was searched afresh, so they include any change in its reconstruction or registry, which can outweigh a small change's own effect. The H comes from H₂ at 0 K, with no zero-point energy or correction of the molecule's binding.", "without_the_change": "It stays polar, with 105% of the bulk's polarisation across its middle.", "polarised_upwards": {"outcome": "It stays polar, with 104% of the bulk's polarisation across its middle.", "shift_of_the_top's_electron_barrier_eV": {"r²SCAN+rVV10": -0.12, "PBEsol": -0.11, "LDA": -0.12, "RPBE": -0.11, "TASK": -0.13, "the_methods_agree_in_sign": "yes"}, "energy_of_the_change_eV_for_each_atom_added": {"r²SCAN+rVV10": -0.7, "PBEsol": -0.73, "LDA": -0.89, "RPBE": -0.4, "the_methods_agree_in_sign": "yes", "PBEsol_on_a_finer_k-mesh": -0.76}}, "polarised_downwards": {"outcome": "It stays polar, with 108% of the bulk's polarisation across its middle.", "shift_of_the_top's_electron_barrier_eV": {"r²SCAN+rVV10": -0.12, "PBEsol": -0.11, "LDA": -0.11, "RPBE": -0.11, "TASK": -0.13, "the_methods_agree_in_sign": "yes"}, "energy_of_the_change_eV_for_each_atom_added": {"r²SCAN+rVV10": -0.48, "PBEsol": -0.48, "LDA": -0.62, "RPBE": -0.25, "the_methods_agree_in_sign": "yes", "PBEsol_on_a_finer_k-mesh": -0.48}}}, "polarised_upwards": {"outcome": "It stays polar, with 104% of the bulk's polarisation across its middle.", "between_the_outermost_cation_planes_A": 17.54, "barriers_at_the_bottom_and_top_eV": {"HSE06's edges on r²SCAN+rVV10's line-up": {"for_electrons": [2.36, 2.68], "for_holes": [3.79, 3.47]}, "r²SCAN+rVV10": {"for_electrons": [1.93, 2.25], "for_holes": [3.04, 2.72]}, "PBEsol": {"for_electrons": [1.65, 1.97], "for_holes": [2.74, 2.43]}, "LDA": {"for_electrons": [1.57, 1.88], "for_holes": [2.74, 2.43]}, "RPBE": {"for_electrons": [1.79, 2.1], "for_holes": [2.79, 2.47]}, "TASK": {"for_electrons": [2.4, 2.73], "for_holes": [3.45, 3.12]}, "PBEsol_on_a_finer_k-mesh": {"for_electrons": [1.65, 1.96], "for_holes": [2.75, 2.43]}}, "upward_field_in_the_film_MV_per_cm": {"r²SCAN+rVV10": 1.8, "PBEsol": 1.8, "LDA": 1.8, "RPBE": 1.8, "TASK": 1.9}, "r²SCAN+rVV10_in_the_middle": {"upward_polarisation_of_its_structure_at_no_field_uC_per_cm2": 56.9, "upward_displacement_field_uC_per_cm2": 57.7, "strain_across_the_film_percent": -0.2}, "r²SCAN+rVV10_cation_planes_from_the_bottom": {"height_A": [0.0, 2.49, 5.02, 7.53, 10.05, 12.56, 15.07, 17.54], "cations'_offset_above_their_layer's_anions_A": [null, 0.28, 0.3, 0.3, 0.3, 0.3, 0.31, null], "that_offset_in_the_bulk_A": [0.29, 0.29, 0.29, 0.29, 0.29, 0.29, 0.29, 0.29], "states_at_the_Fermi_level_per_eV_and_cation": [0.095, 0.0053, 0.00027, 1.9e-05, 4.5e-05, 0.00054, 0.0071, 0.17], "cations'_mean_Bader_charge_e": [2.45, 2.66, 2.66, 2.66, 2.66, 2.66, 2.65, 2.36]}, "r²SCAN+rVV10_interfaces": {"bottom": {"outermost_cations_to_the_electrode's_first_plane_A": 2.79, "that_plane's_buckling_A": 0.26, "outermost_non-metals'_heights_beyond_those_cations_A": {"O": [1.14, 1.18, 1.21, 1.32, 1.34, 1.49]}, "contacts_from_the_film_to_the_electrode": [{"pair": "O–Mo", "per_nm2": 19.1, "shortest_and_mean_A": [2.06, 2.19]}, {"pair": "Hf–Mo", "per_nm2": 28.0, "shortest_and_mean_A": [2.94, 3.43]}], "Bader_charge_of_the_electrode's_nearer_half_e_per_nm2": 3.12, "outermost_non-metals'_mean_Bader_charges_e": {"O": -1.24}, "search": "PET-MAD relaxed 192 structures, and DFT tried 4. In J/m² over the chosen one they had 0.00, 0.05, 0.14, 0.19 in r²SCAN+rVV10, roughly, and 0.00, 0.03, 0.08, 0.10 on PET-MAD."}, "top": {"outermost_cations_to_the_electrode's_first_plane_A": 2.61, "that_plane's_buckling_A": 0.34, "outermost_non-metals'_heights_beyond_those_cations_A": {"H": [0.97, 1.26, 1.37], "O": [0.29, 0.32, 0.51, 0.53, 0.54, 0.82]}, "contacts_from_the_film_to_the_electrode": [{"pair": "H–Mo", "per_nm2": 6.4, "shortest_and_mean_A": [1.78, 1.91]}, {"pair": "O–Mo", "per_nm2": 8.9, "shortest_and_mean_A": [2.07, 2.16]}, {"pair": "Hf–Mo", "per_nm2": 28.0, "shortest_and_mean_A": [2.81, 3.26]}], "Bader_charge_of_the_electrode's_nearer_half_e_per_nm2": 1.26, "outermost_non-metals'_mean_Bader_charges_e": {"H": -0.51, "O": -1.26}, "search": "PET-MAD relaxed 192 structures, and DFT tried 4. In J/m² over the chosen one they had 0.00, 0.06, 0.28, 0.05 in r²SCAN+rVV10, roughly, and 0.00, 0.03, 0.04, 0.07 on PET-MAD."}}, "r²SCAN+rVV10_structure": {"formula": "O96Hf48H3Mo55", "cell_A": [[5.221, 0.0, 0.0], [0.0, 15.035, 0.0], [2.179, -0.106, 31.66]], "only_these_atoms_are_printed": "those from 0.7 Å inside the outermost cations' planes to 3.7 Å outside", "atoms_x_y_z_A": "Mo 0.64 4.57 -2.94; Mo 3.37 3.05 -2.93; Mo 2.07 11.30 -2.90; Mo 3.84 0.51 -2.84; Mo 4.86 9.99 -2.84; Mo 2.40 8.49 -2.74; Mo 0.95 1.77 -2.73; Mo 1.52 14.26 -2.73; Mo 2.96 5.80 -2.69; Mo 5.15 7.09 -2.67; Mo 4.33 12.59 -2.67; O 1.30 9.93 -1.49; O 3.35 14.12 -1.34; O 4.07 8.69 -1.32; O 0.71 3.36 -1.21; O 3.28 4.21 -1.18; O 0.64 13.29 -1.14; Hf 5.02 4.90 -0.06; Hf 5.04 14.97 -0.02; Hf 2.40 2.63 -0.02; Hf 2.42 12.64 -0.02; Hf 2.57 7.55 0.03; Hf 5.08 9.99 0.09; O 0.79 6.61 0.59; O 3.37 10.97 0.68; O 3.37 0.96 0.69; Hf 2.73 14.97 17.51; Hf 2.82 5.09 17.51; Hf 0.06 2.49 17.53; Hf 0.21 7.57 17.54; Hf 0.15 12.65 17.56; Hf 2.83 9.85 17.59; O 2.15 6.97 17.83; O 4.78 5.68 17.86; O 0.95 0.75 18.05; O 3.48 1.72 18.07; O 4.20 11.17 18.08; O 1.59 11.35 18.36; H 4.33 14.24 18.51; H 0.26 9.26 18.80; H 1.59 3.63 18.91; Mo 2.22 7.18 19.99; Mo 4.97 5.75 20.03; Mo 0.92 0.28 20.07; Mo 1.47 12.64 20.13; Mo 1.63 9.92 20.13; Mo 3.35 1.70 20.15; Mo 4.51 8.49 20.16; Mo 3.80 13.96 20.19; Mo 4.15 11.25 20.22; Mo 2.71 4.43 20.28; Mo 0.40 3.06 20.33"}}, "polarised_downwards": {"outcome": "It stays polar, with 108% of the bulk's polarisation across its middle.", "between_the_outermost_cation_planes_A": 17.53, "barriers_at_the_bottom_and_top_eV": {"HSE06's edges on r²SCAN+rVV10's line-up": {"for_electrons": [2.8, 2.24], "for_holes": [3.36, 3.92]}, "r²SCAN+rVV10": {"for_electrons": [2.37, 1.82], "for_holes": [2.61, 3.17]}, "PBEsol": {"for_electrons": [2.08, 1.54], "for_holes": [2.33, 2.86]}, "LDA": {"for_electrons": [1.99, 1.46], "for_holes": [2.33, 2.86]}, "RPBE": {"for_electrons": [2.2, 1.67], "for_holes": [2.38, 2.91]}, "TASK": {"for_electrons": [2.86, 2.27], "for_holes": [3.0, 3.59]}, "PBEsol_on_a_finer_k-mesh": {"for_electrons": [2.09, 1.55], "for_holes": [2.31, 2.86]}}, "upward_field_in_the_film_MV_per_cm": {"r²SCAN+rVV10": -3.2, "PBEsol": -3.0, "LDA": -3.0, "RPBE": -3.0, "TASK": -3.3}, "r²SCAN+rVV10_in_the_middle": {"upward_polarisation_of_its_structure_at_no_field_uC_per_cm2": -59.2, "upward_displacement_field_uC_per_cm2": -60.6, "strain_across_the_film_percent": -0.2}, "r²SCAN+rVV10_cation_planes_from_the_bottom": {"height_A": [0.0, 2.47, 4.97, 7.48, 9.99, 12.51, 15.03, 17.53], "cations'_offset_above_their_layer's_anions_A": [null, -0.32, -0.32, -0.31, -0.31, -0.31, -0.3, null], "that_offset_in_the_bulk_A": [-0.29, -0.29, -0.29, -0.29, -0.29, -0.29, -0.29, -0.29], "states_at_the_Fermi_level_per_eV_and_cation": [0.18, 0.0073, 0.00059, 4.5e-05, 2.1e-05, 0.00028, 0.0039, 0.069], "cations'_mean_Bader_charge_e": [2.29, 2.65, 2.66, 2.66, 2.65, 2.65, 2.65, 2.51]}, "r²SCAN+rVV10_interfaces": {"bottom": {"outermost_cations_to_the_electrode's_first_plane_A": 2.57, "that_plane's_buckling_A": 0.38, "outermost_non-metals'_heights_beyond_those_cations_A": {"O": [0.25, 0.28, 0.43, 0.46, 0.52, 0.84]}, "contacts_from_the_film_to_the_electrode": [{"pair": "O–Mo", "per_nm2": 8.9, "shortest_and_mean_A": [2.06, 2.14]}, {"pair": "Hf–Mo", "per_nm2": 28.0, "shortest_and_mean_A": [2.81, 3.22]}], "Bader_charge_of_the_electrode's_nearer_half_e_per_nm2": -0.29, "outermost_non-metals'_mean_Bader_charges_e": {"O": -1.26}, "search": "PET-MAD relaxed 192 structures, and DFT tried 4. In J/m² over the chosen one they had 0.02, 0.00, 0.07, 0.08 in r²SCAN+rVV10, roughly, and -0.02, 0.00, 0.01, 0.01 on PET-MAD."}, "top": {"outermost_cations_to_the_electrode's_first_plane_A": 2.92, "that_plane's_buckling_A": 0.23, "outermost_non-metals'_heights_beyond_those_cations_A": {"H": [1.14, 1.73, 1.93], "O": [1.24, 1.24, 1.25, 1.25, 1.4, 1.69]}, "contacts_from_the_film_to_the_electrode": [{"pair": "H–Mo", "per_nm2": 8.9, "shortest_and_mean_A": [1.85, 1.98]}, {"pair": "O–Mo", "per_nm2": 17.8, "shortest_and_mean_A": [2.1, 2.19]}, {"pair": "Hf–Mo", "per_nm2": 22.9, "shortest_and_mean_A": [2.93, 3.43]}], "Bader_charge_of_the_electrode's_nearer_half_e_per_nm2": 4.69, "outermost_non-metals'_mean_Bader_charges_e": {"H": -0.5, "O": -1.24}, "search": "PET-MAD relaxed 192 structures, and DFT tried 4. In J/m² over the chosen one they had 0.00, 0.06, 0.09, 0.05 in r²SCAN+rVV10, roughly, and 0.00, 0.02, 0.03, 0.04 on PET-MAD."}}, "r²SCAN+rVV10_structure": {"formula": "O96Hf48H3Mo55", "cell_A": [[5.221, 0.0, 0.0], [0.0, 15.035, 0.0], [-1.823, -2.454, 31.729]], "only_these_atoms_are_printed": "those from 0.7 Å inside the outermost cations' planes to 3.7 Å outside", "atoms_x_y_z_A": "Mo 4.91 11.96 -2.77; Mo 2.55 10.63 -2.73; Mo 1.10 3.77 -2.64; Mo 1.48 1.04 -2.62; Mo 0.75 6.51 -2.60; Mo 3.66 5.15 -2.57; Mo 3.79 2.39 -2.56; Mo 1.95 13.30 -2.53; Mo 4.43 14.78 -2.45; Mo 0.30 9.36 -2.42; Mo 3.03 7.81 -2.39; O 3.66 3.74 -0.84; O 1.03 3.90 -0.52; O 1.79 13.30 -0.46; O 4.35 14.36 -0.43; O 0.46 9.32 -0.28; O 3.09 8.09 -0.25; Hf 2.40 5.22 -0.05; Hf 5.07 2.41 -0.02; Hf 5.15 12.56 0.01; Hf 2.49 0.09 0.01; Hf 5.02 7.45 0.01; Hf 2.41 9.97 0.04; O 1.87 14.11 16.87; O 1.86 9.10 16.88; O 4.46 8.42 16.92; O 4.51 13.42 16.95; Hf 2.77 2.48 17.48; Hf 2.74 12.39 17.49; Hf 0.11 5.17 17.51; Hf 0.16 10.11 17.54; Hf 2.70 7.36 17.56; Hf 0.21 0.11 17.58; H 4.34 1.57 18.66; O 1.30 11.63 18.77; O 3.74 5.80 18.77; O 1.67 1.26 18.77; O 1.12 6.66 18.78; O 3.88 10.86 18.93; O 0.45 4.02 19.22; H 3.25 13.62 19.26; H 4.30 8.26 19.46; Mo 3.83 4.06 20.34; Mo 1.73 2.77 20.36; Mo 0.86 8.17 20.38; Mo 2.04 15.02 20.39; Mo 3.12 9.46 20.41; Mo 2.58 12.33 20.42; Mo 0.27 10.86 20.44; Mo 4.42 1.28 20.49; Mo 4.96 13.73 20.50; Mo 3.62 6.85 20.57; Mo 1.18 5.44 20.57"}}, "run_times": ["r²SCAN+rVV10 relaxation of the film's bulk crystal in VASP (12 atoms): 678 s on 32 vCPUs (AMD EPYC).", "r²SCAN+rVV10, PBEsol, LDA, RPBE, TASK band edges of the film's bulk crystal in VASP (12 atoms): 100 s on 32 vCPUs (AMD EPYC).", "HSE06 band edges of the film's bulk crystal in VASP (12 atoms): 1,671 s on 32 vCPUs (AMD EPYC).", "r²SCAN+rVV10 Berry phases and PBEsol optical permittivity of the film's bulk crystal in VASP (12 atoms): 1,045 s on 32 vCPUs (AMD EPYC).", "r²SCAN+rVV10 relaxation of an electrode's bulk crystal in VASP (2 atoms): 164 s on 16 vCPUs (AMD EPYC).", "r²SCAN+rVV10 relaxation and single points of a molecule in VASP (2 atoms): 117 s on 16 vCPUs (AMD EPYC).", "search for an interface's structure with the learned potential PET-MAD, 4 runs (127 to 130 atoms): 603 to 1,036 s each on 32 vCPUs (AMD EPYC, Intel Xeon).", "first relaxation of a capacitor with the learned potential PET-MAD, 18 runs (163 to 202 atoms): 15 to 64 s each on 8 vCPUs (AMD EPYC, Intel Xeon).", "r²SCAN+rVV10 relaxation of a capacitor in VASP, with steps from PET-MAD, 18 runs (163 to 202 atoms): 1,225 to 5,096 s each on 32 vCPUs (AMD EPYC, Intel Xeon).", "r²SCAN+rVV10 single point of a capacitor in VASP, with Bader charges by critic2, 3 runs (199 to 202 atoms): 1,227 to 1,460 s each on 32 vCPUs (AMD EPYC).", "PBEsol, LDA, RPBE single points of a capacitor in VASP, 3 runs (199 to 202 atoms): 1,241 to 1,865 s each on 32 vCPUs (AMD EPYC, Intel Xeon).", "PBEsol single point of a capacitor in VASP, 3 runs (199 to 202 atoms): 1,029 to 1,615 s each on 32 vCPUs (AMD EPYC, Intel Xeon).", "r²SCAN+rVV10 single point of a capacitor with spin in VASP, 3 runs (199 to 202 atoms): 2,636 to 3,145 s each on 32 vCPUs (AMD EPYC, Intel Xeon).", "TASK single point of a capacitor in VASP, 3 runs (199 to 202 atoms): 1,046 to 2,688 s each on 32 vCPUs (AMD EPYC).", "r²SCAN+rVV10 band edges and Berry phase of a crystal that repeats the film's middle in VASP, 3 runs (12 atoms): 87 to 119 s each on 32 vCPUs (AMD EPYC, Intel Xeon)."]}